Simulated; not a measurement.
{"formula": "CuV6O15", "space_group": "P1", "property": "effective masses", "method": {"name": "r²SCAN+U without spin–orbit coupling or phonons, as the bare bands' conductivity masses, averaged over each edge's carriers at 300 K", "program": "The DFT code and BoltzTraP2 26.3.1"}, "notes": ["A carrier's mass is the harmonic mean over directions.", "The distance to the next band is the least at one k-point, among the states within 0.1 eV of the edge.", "A density-of-states mass is that of one band with both spins which would hold as many carriers.", "The moments are held in their order, which a real crystal may have lost at 300 K. Another order, even of nearly the same energy, can halve or double a heavy mass.", "Values are capped at 50 mₑ. A heavier mass is only rough, and the interpolation's noise can make it far too light.", "The calculated cell is nearly 2 copies of a smaller one. That folds the bands, so the next band can be the same one, brought from another wavevector.", "These masses can depend strongly on the U, and with the same U two codes differed by a quarter in one of our tests. Real carriers in such a crystal may hop as small polarons, which are left out.", "The remaining notes are on the crystal's structure and ground state.", "r²SCAN binds monovalent Cu in oxides too weakly against divalent Cu and the metal, by about 0.1 eV for each Cu atom in our test against measurement. So it makes Cu₂O unstable against CuO and Cu, though the real one is stable.", "r²SCAN+U can choose the wrong magnetic order, or give one to a crystal that really has none.", "A U can give moments to a compound with one d electron that really has none, as it does the metal SrVO₃, and VO₂, whose ions really pair."], "caution": "Some of these results are doubtful; see the notes after them.", "structure": {"cell": {"a": 7.199, "b": 7.858, "c": 10.101, "alpha": 106.66, "beta": 90.17, "gamma": 103.11}, "sites": [["Cu", "1a", 0.0036, -0.0113, 0.0072], ["Cu", "1a", 0.4682, 0.1244, 0.7134], ["V", "1a", 0.1053, 0.4148, 0.2491], ["V", "1a", 0.1327, 0.4994, 0.9384], ["V", "1a", 0.2192, 0.8644, 0.2363], ["V", "1a", 0.3355, 0.3198, 0.4763], ["V", "1a", 0.414, 0.6646, 0.7562], ["V", "1a", 0.4407, 0.7455, 0.4403], ["V", "1a", 0.6031, 0.4037, 0.2443], ["V", "1a", 0.6277, 0.5116, 0.9421], ["V", "1a", 0.7201, 0.8578, 0.2346], ["V", "1a", 0.8309, 0.3109, 0.4659], ["V", "1a", 0.9146, 0.6457, 0.7519], ["V", "1a", 0.9428, 0.7552, 0.4477], ["O", "1a", -0.0023, 0.949, 0.5572], ["O", "1a", 0.0622, 0.2145, 0.1386], ["O", "1a", 0.0843, 0.3464, 0.4267], ["O", "1a", 0.095, 0.2857, 0.8849], ["O", "1a", 0.1417, 0.5518, 0.1242], ["O", "1a", 0.1473, 0.5817, 0.7691], ["O", "1a", 0.1725, 0.7008, 0.3913], ["O", "1a", 0.1969, 0.8777, 0.0788], ["O", "1a", 0.2738, 0.0808, 0.3433], ["O", "1a", 0.3441, 0.2766, 0.6238], ["O", "1a", 0.3677, 0.456, 0.3007], ["O", "1a", 0.3976, 0.5835, 0.9271], ["O", "1a", 0.4036, 0.5996, 0.5714], ["O", "1a", 0.4534, 0.8814, 0.8021], ["O", "1a", 0.4578, 0.81, 0.2622], ["O", "1a", 0.4842, 0.9455, 0.5533], ["O", "1a", 0.5465, 0.2088, 0.1373], ["O", "1a", 0.5568, 0.2922, 0.8818], ["O", "1a", 0.5961, 0.3451, 0.4219], ["O", "1a", 0.6402, 0.5534, 0.1257], ["O", "1a", 0.6522, 0.6006, 0.7765], ["O", "1a", 0.6879, 0.709, 0.3958], ["O", "1a", 0.75, 0.8732, 0.0774], ["O", "1a", 0.7735, 0.0784, 0.3439], ["O", "1a", 0.8141, 0.2856, 0.6165], ["O", "1a", 0.8636, 0.4439, 0.2888], ["O", "1a", 0.8917, 0.5533, 0.9169], ["O", "1a", 0.9028, 0.6007, 0.5674], ["O", "1a", 0.9563, 0.8126, 0.2704], ["O", "1a", 0.9769, 0.865, 0.8168]], "relaxed_in": "r²SCAN+U (U = 1 eV on V)", "starting_structure": "a calculated one from the Alexandria database"}, "values": {"electron_mass_mₑ": 5.3, "electron_masses_by_direction_mₑ": {"along a": 1.8, "at 11° from c": "over 50", "at 11° from the normal to the ac plane": "over 50"}, "electron_density_of_states_mass_mₑ": 8.0, "effective_density_of_conduction_states_at_300_K_per_cm3": 5.6e+20, "distance_to_the_next_conduction_band_of_its_spin_eV": 0.34, "distance_to_the_conduction_bottom_of_the_other_spin_eV": 0.02, "hole_mass_mₑ": 43, "hole_masses_by_direction_mₑ": {"at 3° from a": 18, "at 24° from b": "over 50", "at 18° from the normal to the ab plane": "over 50"}, "hole_density_of_states_mass_mₑ": 11, "effective_density_of_valence_states_at_300_K_per_cm3": 9e+20, "distance_to_the_next_valence_band_of_its_spin_eV": 0.04, "distance_to_the_valence_top_of_the_other_spin_eV": 0.09}, "ground_state": {"method": "r²SCAN+U", "program": "dft", "energy_above_hull_meV_per_atom": 17, "magnetic_order": "ferromagnetic", "kind_of_order_is_decided_in_this_method": false}, "notes_on_the_results": {"notes": ["Electrons: 1.77 mₑ along a, 650 at 11° from c and 1500 at 11° from the normal to the ac plane, with a harmonic mean of 5.29. Their density-of-states mass, that of one band with both spins which would hold as many carriers as all their valleys do, is 7.96 mₑ. At the edge's own wavevector, the next band of its spin lies 0.50 eV higher. Among the states within 0.1 eV of the edge, that vertical distance falls to about 0.34 eV. The other spin's edge lies about 0.02 eV higher.", "Holes: 17.7 mₑ at 3° from a, 120 at 24° from b and 200 at 18° from the normal to the ab plane, with a harmonic mean of 42.9. Their density-of-states mass, that of one band with both spins which would hold as many carriers as all their valleys do, is 10.9 mₑ. At the edge's own wavevector, the next band of its spin lies 0.10 eV lower. Among the states within 0.1 eV of the edge, that vertical distance falls to about 0.04 eV. The other spin's edge lies about 0.09 eV lower.", "The gap of these bands, 0.22 eV, is well under HSE06's, 0.88, but HSE06 can overstate the gaps of such compounds, so either may be the nearer.", "The real crystal may be a metal, without these band edges.", "The remaining notes are on the crystal's structure and ground state.", "The magnetic order is undecided, since the lowest states are too close to rank with confidence."], "on_the_method": {"known_error": "We have no test on magnets or on bands as narrow as its electrons' and holes', whose masses depend strongly on the functional and the U, and whose real carriers often hop as small polarons."}}, "run_times": {"this_property": ["r²SCAN+U single point with band energies, 5 runs (44 atoms, 72 k-points, spin-polarised): from 90 s (bands at 1 k-point) to 8.6 min (bands at 320 k-points) on 16 vCPUs (AMD EPYC), summing to 27 min.", "BoltzTraP2, band interpolation and Boltzmann transport (44 atoms, 12 bands, 329 irreducible k-points): 5 s on 4 vCPUs (Intel Xeon).", "Together these used 7.1 vCPU-hours."]}}